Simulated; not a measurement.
{"formula": "YBi(PO4)2", "space_group": "I-4m2", "property": "point defect", "of": {"defect": "Zr on Y's site"}, "method": {"name": "HSE06 supercell at one k-point, with the atoms held where r²SCAN left them after a search in PBEsol, and corrected for its size", "program": "VASP 6.6.1, with our DFT code for the band gap and the permittivities, and pydefect 0.10.1 for the correction"}, "notes": ["Charges from +1 to −3 were calculated, in a supercell of 72 atoms whose images lie 9.9 Å apart. There, at one mean-value k-point, away from Γ, VASP relaxed 21 defect structures with PBEsol, and then, with r²SCAN, the best at each charge that the defect held. A relaxation stops, often at its first step in the second functional, once it is predicted to gain under 4 meV more in the first or 8 meV in the second, and that gain is counted. One that runs out of steps may have up to 50 meV left. The size correction (after Kumagai and Oba) uses a static permittivity of 13.4 to 16.6 by axis.", "Where Zr has a partly filled d or f shell, its levels are less sure, since its structures and spins come from semilocal functionals, and a hybrid too can misplace such a shell.", "Only the nearest neighbours are listed, so longer bonds may be left out.", "In such a compound of Bi, HSE06's gap may be too wide as well as too narrow, and the levels' depths err with it.", "The remaining notes are on the crystal's structure and ground state.", "With spin–orbit coupling a gap in r²SCAN is usually too narrow, so it needn't be nearer the real one than the gap without."], "caution": "Some of these results are doubtful; see the notes after them.", "values": {"host_band_gap_eV": 6.24, "stable_charges": null, "transition_levels": [{"charges": "+1/0", "above_valence_band_eV": 4.38, "below_conduction_band_eV": 1.86}, {"charges": "0/-2", "above_valence_band_eV": null, "below_conduction_band_eV": null}, {"charges": "-2/-3", "above_valence_band_eV": null, "below_conduction_band_eV": null}]}, "structure": {"cell": {"a": 7.015, "c": 6.11}, "sites": [["Y", "2a", 0, 0, 0], ["Bi", "2c", 0, 0.5, 0.25], ["P", "2b", 0, 0, 0.5], ["P", "2d", 0, 0.5, 0.75], ["O", "8i", 0.1696, 0, 0.6606], ["O", "8i", 0.3247, 0, 0.0966]], "relaxed_in": "r²SCAN", "starting_structure": "a calculated one, made by putting other elements into a structure from the Materials Project or the Crystallography Open Database and relaxing it with the learned potential PET-OMat"}, "ground_state": {"method": "r²SCAN", "program": "our DFT code", "energy_above_hull_meV_per_atom": 22, "magnetic_order": "none"}, "notes_on_the_results": {"notes": ["VASP then ran HSE06 on five of the defect's structures and on the perfect cell, with the atoms held. Those are the states that were stable in r²SCAN or might become so, with any other spin that lay lowest in PBEsol but that neither of the two could hold, and the hybrid hasn't tested any other charge. The valence-band top is the perfect cell's highest level, moved by r²SCAN's step from its k-point to the true top, and the gap of 6.2 eV is HSE06's by our DFT code. These values leave out spin–orbit coupling, which narrows the ground state's gap by 1.26 eV.", "The study in r²SCAN has these doubts. At a charge of −2, but for the move of the conduction-band bottom to HSE06's, electrons are bound hardly more deeply than in the perfect crystal, if at all, and may lie on the host. So that charge isn't counted. The closed shell at a charge of −1 came out unstable beside a stable open one, from whose structure it wasn't started. So a lower form or spin of it may have been missed, and its energy and levels aren't settled. Whether a charge more negative than −1 is stable isn't known, since that turns on an energy that this method can't give. The hybrid ran only on its structures, so a level beside a charge of −1 and −2 isn't settled here either.", "As the Fermi level rises through the gap, the defect's charge seems to go from +1 to 0, then −2, then −3. (+1/0) lies 4.38 eV above the valence-band top and 1.86 eV below the conduction-band bottom. (0/−2) isn't settled, and came out 5.26 eV above the valence-band top and 0.98 eV below the conduction-band bottom. It takes more than one electron at once (negative U), and there the charge −1 lies 0.36 eV higher. (−2/−3) isn't settled, and came out 5.69 eV above the valence-band top and 0.56 eV below the conduction-band bottom.", "Counting from the valence-band top, the study from r²SCAN's energies, in the same gap, has (+1/0) at 4.47 eV; (0/−2) at 5.24 eV; (−2/−3) at 5.65 eV. Not all of that study's levels are settled.", "At a charge of +1, it has 8 O at 2.26 Å, where Y had 8 O at 2.35 to 2.39 Å. At a charge of 0, with one unpaired electron and 98% of the atoms' spin on one Zr, it has 8 O at 2.32 to 2.35 Å, where Y had 8 O at 2.35 to 2.39 Å. At a charge of −2, with one unpaired electron and 85% of the atoms' spin on one Zr, it has 7 O at 2.26 to 2.48 Å, where Y had 8 O at 2.35 to 2.39 Å (of which 1 O is now 3.40 Å away), and one O atom has moved 1.3 Å away from the defect's site. At a charge of −3, it has 7 O at 2.29 to 2.49 Å and 1 Bi at 2.77 Å, where Y had 8 O at 2.35 to 2.39 Å (of which 1 O is now 3.51 Å away), and one O atom has moved 1.4 Å away from the defect's site.", "The remaining notes are on the crystal's structure and ground state.", "Without spin–orbit coupling, a wide gap in r²SCAN of an oxide of Bi is typically within about 10% of the measured edge of absorption."], "on_the_method": {"known_error": "Twenty donors' levels were 0.13 eV from measured ones on average, but the eight deeper than 0.1 eV were 0.3 off and the worst 1.2."}}, "run_times": {"this_property": ["Our DFT code, r²SCAN single point (12 atoms, 4×4×4 k-mesh): 8 s on 4 vCPUs (AMD EPYC).", "Our DFT code, HSE06 single point with band energies (12 atoms, 32 k-points, bands at 2 k-points): 12 s on 16 vCPUs (AMD EPYC).", "Our DFT code, r²SCAN single point with band energies (12 atoms, 5×5×5 k-mesh, bands at 4 k-points): 9 s on 4 vCPUs (Intel Xeon).", "Our DFT code, r²SCAN DFPT Γ-point phonons, permittivity and Born charges with their ground state (12 atoms, 4×4×4 k-mesh, further k-points of its own for the field's response): 21 s on 16 vCPUs (AMD EPYC).", "pydefect, finite-size charge corrections, 26 runs: 1 to 3 s each on 4 vCPUs (AMD EPYC), summing to 52 s.", "Its runs, timed or not, include those on the perfect crystal, and the semilocal search for the defect's structures."]}}